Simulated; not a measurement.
{"formula": "Tl3ThCl7", "space_group": "Cm", "property": "orbital make-up of the electronic states", "method": {"name": "r²SCAN+rVV10, with Löwdin's projections of the states", "program": "our DFT code", "known_error": "In our tests on 61 crystals, our DFT code and VASP agreed within 0.05 eV on a centre and 1 point on a share nine times in ten, but another choice of orbitals often changes a share by 10 to 60% of itself, and typically moves a centre by 0.1 eV, or by 0.3 for an early metal's d and 0.7 for a metal's p."}, "notes": ["Our DFT code projects the states on free atoms' orbitals, made orthogonal by Löwdin's method, and our own script averages over energy, so counts and shares are approximate.", "A shell's centre is the mean energy of the middle 80% of its filled states, over all its element's atoms, and its marks are the means around their 10% and 90% points. Its count includes its share of the bonds, so a formally empty shell has one too.", "Energies are from the valence-band top, and states are counted down to −12 eV, or −17 for Tl 6s, Tl 6p, Th 6d and Cl 3p. A shell may have gaps between its marks, so its centre is a mean and needn't be a level. Weight in a distant band can pull a mark far out, and the centre too.", "The shares of the highest filled and the lowest empty state are means over any states that are degenerate with them. Those within 0.3 eV can differ, since a flatter band nearby can outweigh that state.", "In reality the 5f states of Th are much changed by spin–orbit coupling and by correlation, which are left out, so their figures are only a rough guide.", "The rest of the states lies in shells that aren't named, such as most elements' outer s, or in no orbital, as between the atoms. Most metals' empty p shells aren't projected on, so their neighbours' counts and shares take in part of that weight.", "The d shell of Th is wide enough to take in part of the neighbours' states, so its weight in the filled states can be too high.", "The f shell of Th is empty in the free atom, so its count is mixed in from other states, and its weight in the filled states depends much on the projection.", "r²SCAN puts the empty f levels of Th too low, so their share of the lowest empty states can be too high.", "These states are calculated without spin–orbit coupling, which would split Th 5f, Th 6d and Tl 6p.", "The remaining notes are on the crystal's structure and ground state.", "Without spin–orbit coupling, the gap in r²SCAN+rVV10 of a halide of Tl or Pb is typically about 10% too narrow.", "With spin–orbit coupling a gap in r²SCAN+rVV10 is usually too narrow, so it needn't be nearer the real one than the gap without."], "caution": "The crystal's structure or ground state is in some doubt; see the notes after the results.", "values": {"filled_shells": {"Tl 6s": {"electrons_per_atom": 1.9, "centre_eV": -2.81, "lower_mark_eV": -4.4, "upper_mark_eV": -0.2}, "Tl 6p": {"electrons_per_atom": 0.7, "centre_eV": null, "lower_mark_eV": null, "upper_mark_eV": -1.1}, "Th 6d": {"electrons_per_atom": 2.0, "centre_eV": null, "lower_mark_eV": null, "upper_mark_eV": -1.5}, "Th 5f": {"electrons_per_atom": 0.6, "centre_eV": -1.51, "lower_mark_eV": -2.6, "upper_mark_eV": -0.5}, "Cl 3p": {"electrons_per_atom": 5.4, "centre_eV": -1.74, "lower_mark_eV": -3.2, "upper_mark_eV": -0.5}}, "shares_within_0.3_eV_of_the_valence_band_top_percent": {"Cl 3p": 67, "Tl 6s": 28, "Th 5f": 2, "Tl 6p": 1, "Th 6d": 1, "the rest": 1}, "shares_within_0.3_eV_of_the_conduction_band_bottom_percent": {"Th 5f": 72, "Tl 6p": 18, "Th 6d": 4, "Cl 3p": 2, "Tl 6s": 1, "the rest": 4}, "shares_of_the_highest_filled_state_percent": {"Cl 3p": 62, "Tl 6s": 34, "Th 5f": 2, "Tl 6p": 1, "the rest": 1}, "shares_of_the_lowest_empty_state_percent": {"Tl 6p": 43, "Th 5f": 42, "Th 6d": 5, "Cl 3p": 3, "Tl 6s": 1, "the rest": 6}}, "structure": {"cell": {"a": 9.033, "b": 10.615, "c": 7.394, "beta": 109.87}, "sites": [["Tl", "2a", 0, 0, 0], ["Tl", "4b", 0.0796, 0.2446, 0.4498], ["Th", "2a", 0.497, 0, 0.9186], ["Cl", "2a", 0.1729, 0, 0.7069], ["Cl", "2a", 0.3833, 0, 0.2134], ["Cl", "2a", 0.6677, 0, 0.6753], ["Cl", "4b", 0.2292, 0.3407, 0.1425], ["Cl", "4b", 0.4204, 0.2381, 0.7588]], "relaxed_in": "r²SCAN+rVV10", "starting_structure": "a calculated one from the Alexandria database"}, "ground_state": {"method": "r²SCAN+rVV10", "program": "our DFT code", "energy_above_hull_meV_per_atom": 37, "magnetic_order": "none"}, "notes_on_the_results": {"notes": ["Part of Tl 6p lies far down, among the s bands, which pull its lower mark down to −13.9 eV, and can pull its centre too, which comes out at −4.17 eV, so neither is given as a value.", "Part of Th 6d lies far down, among the s bands, which pull its lower mark down to −14.0 eV, and can pull its centre too, which comes out at −4.38 eV, so neither is given as a value.", "The remaining notes are on the crystal's structure and ground state.", "The crystal's relaxation moved far from the starting structure."]}, "run_times": {"this_property": ["Our DFT code, r²SCAN+rVV10 single point with density of states (11 atoms, 4×4×4 k-mesh, 648-point k-mesh for the density of states): 94 s on 16 vCPUs (Intel Xeon)."]}}